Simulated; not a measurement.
{"material": "amorphous Sc₀.₇Al₀.₃O₁.₂₉N₀.₁₄ on GaN", "family": "amorphous insulators on GaN and silicon carbide", "design": {"channel": "GaN", "host": "Sc", "guest": "Al", "share": 0.3, "nitrogen": 0.1}, "what": "one periodic stack of amorphous Sc₀.₇Al₀.₃O₁.₂₉N₀.₁₄ and GaN(0001), with two interfaces", "formula": "Al15Ga120Sc35H18N128O72", "method": "Quenched from the melt with the learned potential PET-MAD, and partly relaxed in r²SCAN with the channel's inner planes held. The barriers use this stack's line-up, HSE06 edges for the channel, and dielectric-dependent PBE0 edges for the vibrating glass. The channel is two mirrored halves, whose backs are capped with hydrogen and face each other across a gap.", "check_against_measurements": {"summary": "Barriers for holes were compared with 18 photoemission values from three groups, mostly of simple oxides on GaN. A change of insulator within one group's values was 0.63 eV off, against 1.03 eV for predicting no change, but among the metal oxides alone it was hardly better than predicting no change. Barriers for electrons failed the same check (1.6 eV off, no better than no change), and oxynitrides, the interface's own dipole and the other properties are unchecked.", "properties": {"barrier for holes": {"bar": "missed, with an error in a change of 0.63 eV, where 0.5 was allowed and predicting no change gives 1.03", "least_change_taken_as_resolved": "0.65 eV"}}, "failed": {"barrier for electrons": "an error in a change of 1.63 eV, against a bar of 0.50 and 1.60 for predicting no change"}}, "known_limit": "Against 12 measured cases on GaN and SiC, ten of this method's conduction edges were within about 0.8 eV, as often high as low. MgO's was about 3 eV too low, and that of an oxide of Al and Ti 1.5 eV too high. So a change in the barrier for electrons between insulators was no better than predicting none.", "caveats": ["By our own rule, a cell is partly crystallised if its cations' strongest Bragg peak is over half a perfect crystal's. Glassy ones have 0.15 to 0.4 of it, and some lie between.", "The hybrid's gaps of these glasses can miss those of real films by about 2 eV either way. Silica's is 9.9 eV against a measured 8.9 (Afanas'ev and Stesmans, 2000), and MgO's barriers on GaN are 2.3 eV for holes and 0.1 for electrons, against a measured 1.2 and 2.8 (Supardan and colleagues, 2019)."], "quench_ps": 13.8, "partly_crystallised": false, "strongest_bragg_peak_of_the_cations": 0.201, "barriers_ev": {"electrons": 1.442, "holes": 0.679}, "r2scan_gap_at_one_k_point_ev": 1.982, "largest_force_left_ev_angstrom": 0.029, "structure_from_learned_potential": {"lattice_angstrom": [[9.567, 5.524, 0.0], [-9.567, 5.524, 0.0], [0.0, 0.0, 46.747]], "sites_fractional": [["Ga", 0.9966, 0.494, 0.598], ["Ga", 0.1626, 0.8298, 0.6013], ["Ga", 0.9997, 0.002, 0.6002], ["Ga", 0.1668, 0.3333, 0.5996], ["Ga", 0.3335, 0.6665, 0.6035], ["Ga", 0.3311, 0.1647, 0.5989], ["Ga", 0.5019, 0.5017, 0.5996], ["Ga", 0.6709, 0.8328, 0.6011], ["Ga", 0.4986, 0.9969, 0.5989], ["Ga", 0.6644, 0.3298, 0.5968], ["Ga", 0.8349, 0.6631, 0.6013], ["Ga", 0.8275, 0.1622, 0.6], ["N", 0.1672, 0.6653, 0.5875], ["N", 0.3295, 0.9956, 0.5866], ["N", 0.1667, 0.1671, 0.5857], ["N", 0.3347, 0.5028, 0.5872], ["N", 0.5003, 0.829, 0.588], ["N", 0.4979, 0.3326, 0.5858], ["N", 0.6706, 0.6665, 0.5865], ["N", 0.8325, 0.9992, 0.586], ["N", 0.6636, 0.1633, 0.5849], ["N", 0.8317, 0.4982, 0.5856], ["N", 0.9984, 0.8327, 0.5875], ["N", 0.997, 0.3265, 0.5859], ["Ga", 0.1678, 0.6672, 0.5452], ["Ga", 0.3325, 0.9992, 0.5447], ["Ga", 0.1664, 0.1668, 0.5443], ["Ga", 0.3337, 0.501, 0.5451], ["Ga", 0.5001, 0.8318, 0.5453], ["Ga", 0.4993, 0.3334, 0.5441], ["Ga", 0.6677, 0.6671, 0.5449], ["Ga", 0.8331, 0.9998, 0.5447], ["Ga", 0.6668, 0.1659, 0.5438], ["Ga", 0.8333, 0.5006, 0.544], ["Ga", 0.9997, 0.8332, 0.5452], ["Ga", 0.9993, 0.3316, 0.5444], ["N", 0.0, 0.5, 0.531], ["N", 0.1667, 0.8333, 0.531], ["N", 0.0, 0.0, 0.531], ["N", 0.1667, 0.3333, 0.531], ["N", 0.3333, 0.6667, 0.531], ["N", 0.3333, 0.1667, 0.531], ["N", 0.5, 0.5, 0.531], ["N", 0.6667, 0.8333, 0.531], ["N", 0.5, 0.0, 0.531], ["N", 0.6667, 0.3333, 0.531], ["N", 0.8333, 0.6667, 0.531], ["N", 0.8333, 0.1667, 0.531], ["Ga", 0.0, 0.5, 0.4891], ["Ga", 0.1667, 0.8333, 0.4891], ["Ga", 0.0, 0.0, 0.4891], ["Ga", 0.1667, 0.3333, 0.4891], ["Ga", 0.3333, 0.6667, 0.4891], ["Ga", 0.3333, 0.1667, 0.4891], ["Ga", 0.5, 0.5, 0.4891], ["Ga", 0.6667, 0.8333, 0.4891], ["Ga", 0.5, 0.0, 0.4891], ["Ga", 0.6667, 0.3333, 0.4891], ["Ga", 0.8333, 0.6667, 0.4891], ["Ga", 0.8333, 0.1667, 0.4891], ["N", 0.1667, 0.6667, 0.4754], ["N", 0.3333, 1.0, 0.4754], ["N", 0.1667, 0.1667, 0.4754], ["N", 0.3333, 0.5, 0.4754], ["N", 0.5, 0.8333, 0.4754], ["N", 0.5, 0.3333, 0.4754], ["N", 0.6667, 0.6667, 0.4754], ["N", 0.8333, 1.0, 0.4754], ["N", 0.6667, 0.1667, 0.4754], ["N", 0.8333, 0.5, 0.4754], ["N", 0.0, 0.8333, 0.4754], ["N", 1.0, 0.3333, 0.4754], ["Ga", 0.1667, 0.6667, 0.4335], ["Ga", 0.3333, 1.0, 0.4335], ["Ga", 0.1667, 0.1667, 0.4335], ["Ga", 0.3333, 0.5, 0.4335], ["Ga", 0.5, 0.8333, 0.4335], ["Ga", 0.5, 0.3333, 0.4335], ["Ga", 0.6667, 0.6667, 0.4335], ["Ga", 0.8333, 1.0, 0.4335], ["Ga", 0.6667, 0.1667, 0.4335], ["Ga", 0.8333, 0.5, 0.4335], ["Ga", 0.0, 0.8333, 0.4335], ["Ga", 1.0, 0.3333, 0.4335], ["N", 0.0, 0.5, 0.4198], ["N", 0.1667, 0.8333, 0.4198], ["N", 0.0, 0.0, 0.4198], ["N", 0.1667, 0.3333, 0.4198], ["N", 0.3333, 0.6667, 0.4198], ["N", 0.3333, 0.1667, 0.4198], ["N", 0.5, 0.5, 0.4198], ["N", 0.6667, 0.8333, 0.4198], ["N", 0.5, 0.0, 0.4198], ["N", 0.6667, 0.3333, 0.4198], ["N", 0.8333, 0.6667, 0.4198], ["N", 0.8333, 0.1667, 0.4198], ["Ga", 0.0, 0.5, 0.378], ["Ga", 0.1667, 0.8333, 0.378], ["Ga", 0.0, 0.0, 0.378], ["Ga", 0.1667, 0.3333, 0.378], ["Ga", 0.3333, 0.6667, 0.378], ["Ga", 0.3333, 0.1667, 0.378], ["Ga", 0.5, 0.5, 0.378], ["Ga", 0.6667, 0.8333, 0.378], ["Ga", 0.5, 0.0, 0.378], ["Ga", 0.6667, 0.3333, 0.378], ["Ga", 0.8333, 0.6667, 0.378], ["Ga", 0.8333, 0.1667, 0.378], ["N", 0.1667, 0.6667, 0.3643], ["N", 0.3333, 1.0, 0.3643], ["N", 0.1667, 0.1667, 0.3643], ["N", 0.3333, 0.5, 0.3643], ["N", 0.5, 0.8333, 0.3643], ["N", 0.5, 0.3333, 0.3643], ["N", 0.6667, 0.6667, 0.3643], ["N", 0.8333, 1.0, 0.3643], ["N", 0.6667, 0.1667, 0.3643], ["N", 0.8333, 0.5, 0.3643], ["N", 0.0, 0.8333, 0.3643], ["N", 1.0, 0.3333, 0.3643], ["H", 0.3333, 1.0, 0.3425], ["H", 0.1667, 0.1667, 0.3425], ["H", 0.3333, 0.5, 0.3425], ["H", 0.5, 0.8333, 0.3425], ["H", 0.6667, 0.6667, 0.3425], ["H", 0.6667, 0.1667, 0.3425], ["H", 0.8333, 0.5, 0.3425], ["H", 0.0, 0.8333, 0.3425], ["H", 1.0, 0.3333, 0.3425], ["Ga", 0.0019, 0.5068, 0.9969], ["Ga", 0.1581, 0.8304, 0.999], ["Ga", 0.0026, 0.0118, 0.003], ["Ga", 0.1697, 0.3397, 0.9986], ["Ga", 0.3371, 0.6727, 0.999], ["Ga", 0.3286, 0.1642, 0.9978], ["Ga", 0.4976, 0.4978, 0.0018], ["Ga", 0.6813, 0.8238, 0.9993], ["Ga", 0.5021, 0.9999, 0.0004], ["Ga", 0.6695, 0.3378, 0.002], ["Ga", 0.8267, 0.6773, 0.001], ["Ga", 0.8286, 0.1648, 0.9984], ["N", 0.1669, 0.6678, 0.0127], ["N", 0.3305, 0.9976, 0.0127], ["N", 0.1725, 0.1764, 0.0144], ["N", 0.3327, 0.5028, 0.0137], ["N", 0.5106, 0.8348, 0.012], ["N", 0.497, 0.3294, 0.013], ["N", 0.6566, 0.6564, 0.0177], ["N", 0.8303, 0.0026, 0.0138], ["N", 0.6664, 0.1689, 0.0142], ["N", 0.8376, 0.5102, 0.0125], ["N", 0.999, 0.8402, 0.0148], ["N", 0.9987, 0.336, 0.0109], ["Ga", 0.1665, 0.6666, 0.0548], ["Ga", 0.3326, 0.9998, 0.0548], ["Ga", 0.1686, 0.1688, 0.0558], ["Ga", 0.3332, 0.5004, 0.0553], ["Ga", 0.5019, 0.833, 0.0546], ["Ga", 0.4991, 0.3325, 0.0554], ["Ga", 0.6655, 0.6657, 0.0575], ["Ga", 0.832, 0.0001, 0.0556], ["Ga", 0.6668, 0.1665, 0.0557], ["Ga", 0.835, 0.5022, 0.055], ["Ga", 0.0004, 0.8341, 0.056], ["Ga", 0.0001, 0.3339, 0.0542], ["N", 0.0, 0.5, 0.0692], ["N", 0.1667, 0.8333, 0.0692], ["N", 0.0, 0.0, 0.0692], ["N", 0.1667, 0.3333, 0.0692], ["N", 0.3333, 0.6667, 0.0692], ["N", 0.3333, 0.1667, 0.0692], ["N", 0.5, 0.5, 0.0692], ["N", 0.6667, 0.8333, 0.0692], ["N", 0.5, 0.0, 0.0692], ["N", 0.6667, 0.3333, 0.0692], ["N", 0.8333, 0.6667, 0.0692], ["N", 0.8333, 0.1667, 0.0692], ["Ga", 0.0, 0.5, 0.1111], ["Ga", 0.1667, 0.8333, 0.1111], ["Ga", 0.0, 0.0, 0.1111], ["Ga", 0.1667, 0.3333, 0.1111], ["Ga", 0.3333, 0.6667, 0.1111], ["Ga", 0.3333, 0.1667, 0.1111], ["Ga", 0.5, 0.5, 0.1111], ["Ga", 0.6667, 0.8333, 0.1111], ["Ga", 0.5, 0.0, 0.1111], ["Ga", 0.6667, 0.3333, 0.1111], ["Ga", 0.8333, 0.6667, 0.1111], ["Ga", 0.8333, 0.1667, 0.1111], ["N", 0.1667, 0.6667, 0.1248], ["N", 0.3333, 1.0, 0.1248], ["N", 0.1667, 0.1667, 0.1248], ["N", 0.3333, 0.5, 0.1248], ["N", 0.5, 0.8333, 0.1248], ["N", 0.5, 0.3333, 0.1248], ["N", 0.6667, 0.6667, 0.1248], ["N", 0.8333, 1.0, 0.1248], ["N", 0.6667, 0.1667, 0.1248], ["N", 0.8333, 0.5, 0.1248], ["N", 0.0, 0.8333, 0.1248], ["N", 1.0, 0.3333, 0.1248], ["Ga", 0.1667, 0.6667, 0.1667], ["Ga", 0.3333, 1.0, 0.1667], ["Ga", 0.1667, 0.1667, 0.1667], ["Ga", 0.3333, 0.5, 0.1667], ["Ga", 0.5, 0.8333, 0.1667], ["Ga", 0.5, 0.3333, 0.1667], ["Ga", 0.6667, 0.6667, 0.1667], ["Ga", 0.8333, 1.0, 0.1667], ["Ga", 0.6667, 0.1667, 0.1667], ["Ga", 0.8333, 0.5, 0.1667], ["Ga", 0.0, 0.8333, 0.1667], ["Ga", 1.0, 0.3333, 0.1667], ["N", 0.0, 0.5, 0.1804], ["N", 0.1667, 0.8333, 0.1804], ["N", 0.0, 0.0, 0.1804], ["N", 0.1667, 0.3333, 0.1804], ["N", 0.3333, 0.6667, 0.1804], ["N", 0.3333, 0.1667, 0.1804], ["N", 0.5, 0.5, 0.1804], ["N", 0.6667, 0.8333, 0.1804], ["N", 0.5, 0.0, 0.1804], ["N", 0.6667, 0.3333, 0.1804], ["N", 0.8333, 0.6667, 0.1804], ["N", 0.8333, 0.1667, 0.1804], ["Ga", 0.0, 0.5, 0.2222], ["Ga", 0.1667, 0.8333, 0.2222], ["Ga", 0.0, 0.0, 0.2222], ["Ga", 0.1667, 0.3333, 0.2222], ["Ga", 0.3333, 0.6667, 0.2222], ["Ga", 0.3333, 0.1667, 0.2222], ["Ga", 0.5, 0.5, 0.2222], ["Ga", 0.6667, 0.8333, 0.2222], ["Ga", 0.5, 0.0, 0.2222], ["Ga", 0.6667, 0.3333, 0.2222], ["Ga", 0.8333, 0.6667, 0.2222], ["Ga", 0.8333, 0.1667, 0.2222], ["N", 0.1667, 0.6667, 0.2359], ["N", 0.3333, 1.0, 0.2359], ["N", 0.1667, 0.1667, 0.2359], ["N", 0.3333, 0.5, 0.2359], ["N", 0.5, 0.8333, 0.2359], ["N", 0.5, 0.3333, 0.2359], ["N", 0.6667, 0.6667, 0.2359], ["N", 0.8333, 1.0, 0.2359], ["N", 0.6667, 0.1667, 0.2359], ["N", 0.8333, 0.5, 0.2359], ["N", 0.0, 0.8333, 0.2359], ["N", 1.0, 0.3333, 0.2359], ["H", 0.3333, 1.0, 0.2577], ["H", 0.1667, 0.1667, 0.2577], ["H", 0.3333, 0.5, 0.2577], ["H", 0.5, 0.8333, 0.2577], ["H", 0.6667, 0.6667, 0.2577], ["H", 0.6667, 0.1667, 0.2577], ["H", 0.8333, 0.5, 0.2577], ["H", 0.0, 0.8333, 0.2577], ["H", 1.0, 0.3333, 0.2577], ["O", 0.0208, 0.3379, 0.7482], ["O", 0.5117, 0.4212, 0.7947], ["Al", 0.4457, 0.1151, 0.763], ["Sc", 0.7392, 0.8307, 0.7222], ["Sc", 0.3287, 0.4132, 0.7891], ["O", 0.0101, 0.1754, 0.6866], ["Al", 0.6389, 0.1542, 0.6556], ["O", 0.3218, 0.962, 0.8566], ["N", 0.7491, 0.1294, 0.7522], ["O", 0.5805, 0.4313, 0.9061], ["O", 0.979, 0.4958, 0.9552], ["N", 0.9572, 0.9837, 0.7381], ["Al", 0.8551, 0.3008, 0.7696], ["Sc", 0.9705, 0.8744, 0.9469], ["O", 0.68, 0.4825, 0.6853], ["O", 0.6118, 0.3857, 0.8436], ["Sc", 0.8559, 0.8127, 0.8872], ["O", 0.9613, 0.9671, 0.8062], ["Sc", 0.8396, 0.0165, 0.6628], ["O", 0.1226, 0.3681, 0.8454], ["Sc", 0.6727, 0.6452, 0.9353], ["O", 0.3564, 0.8518, 0.6926], ["O", 0.0805, 0.8037, 0.7129], ["O", 0.7156, 0.8263, 0.914], ["Sc", 0.1629, 0.1857, 0.937], ["O", 0.4959, 0.1414, 0.9131], ["Sc", 0.3327, 0.9893, 0.6623], ["O", 0.7619, 0.257, 0.6854], ["O", 0.5328, 0.5087, 0.6388], ["O", 0.2063, 0.3659, 0.958], ["Sc", 0.825, 0.4396, 0.664], ["O", 0.9943, 0.5575, 0.6879], ["Al", 0.4589, 0.7607, 0.8201], ["Sc", 0.1657, 0.9874, 0.8739], ["N", 0.7784, 0.7634, 0.9691], ["O", 0.1772, 0.3489, 0.639], ["O", 0.4615, 0.6147, 0.8078], ["O", 0.3994, 0.4393, 0.8569], ["Sc", 0.9236, 0.1488, 0.7265], ["O", 0.3306, 0.1704, 0.6387], ["O", 0.1874, 0.0434, 0.6887], ["Sc", 0.9451, 0.7758, 0.8161], ["O", 0.8674, 0.4463, 0.7463], ["O", 0.0419, 0.9926, 0.9084], ["O", 0.7435, 0.6665, 0.8065], ["O", 0.7021, 0.8298, 0.64], ["Al", 0.6184, 0.9646, 0.7686], ["Sc", 0.7105, 0.4592, 0.729], ["O", 0.7379, 0.9936, 0.7015], ["N", 0.5522, 0.2599, 0.7394], ["O", 0.6861, 0.3507, 0.9619], ["O", 0.7373, 0.3255, 0.797], ["O", 0.1569, 0.8327, 0.6415], ["O", 0.4535, 0.1445, 0.7999], ["O", 0.4011, 0.4999, 0.7531], ["O", 0.4664, 0.9693, 0.7526], ["O", 0.0334, 0.6183, 0.8186], ["Al", 0.0321, 0.9346, 0.7091], ["O", 0.1532, 0.1426, 0.8524], ["O", 0.2141, 0.8728, 0.9068], ["O", 0.6582, 0.6911, 0.8688], ["O", 0.777, 0.1291, 0.6387], ["Sc", 0.6075, 0.6367, 0.7735], ["O", 0.2699, 0.3155, 0.9016], ["O", 0.4619, 0.7659, 0.858], ["O", 0.7678, 0.2763, 0.9116], ["Sc", 0.622, 0.0631, 0.9276], ["Sc", 0.6839, 0.6664, 0.6624], ["Sc", 0.2633, 0.8483, 0.7313], ["Sc", 0.0623, 0.6726, 0.9258], ["O", 0.6268, 0.8165, 0.7574], ["O", 0.3174, 0.7856, 0.8121], ["Sc", 0.5033, 0.3346, 0.6596], ["Sc", 0.1382, 0.4821, 0.6608], ["Sc", 0.6317, 0.1353, 0.7174], ["O", 0.9035, 0.2395, 0.806], ["O", 0.0161, 0.0567, 0.9643], ["N", 0.243, 0.5524, 0.6995], ["N", 0.3182, 0.1601, 0.9562], ["O", 0.9798, 0.4672, 0.6366], ["O", 0.1727, 0.2167, 0.7885], ["O", 0.8754, 0.8278, 0.6864], ["O", 0.4916, 0.0016, 0.9609], ["O", 0.5341, 0.6915, 0.6907], ["O", 0.0063, 0.0357, 0.6387], ["Sc", 0.3254, 0.8142, 0.8815], ["O", 0.3388, 0.6627, 0.9601], ["Al", 0.562, 0.7651, 0.8903], ["Sc", 0.0553, 0.5114, 0.8514], ["O", 0.634, 0.1476, 0.8472], ["Al", 0.3567, 0.5282, 0.947], ["Al", 0.223, 0.3137, 0.8643], ["O", 0.8442, 0.6415, 0.6417], ["Sc", 0.46, 0.0063, 0.8264], ["N", 0.1206, 0.8175, 0.9591], ["Al", 0.5839, 0.3229, 0.8078], ["Sc", 0.3144, 0.9771, 0.9422], ["Sc", 0.0907, 0.0132, 0.772], ["Al", 0.1599, 0.7222, 0.793], ["O", 0.1037, 0.8458, 0.7872], ["O", 0.9931, 0.8304, 0.8575], ["O", 0.1813, 0.6779, 0.757], ["O", 0.4948, 0.0054, 0.6383], ["Sc", 0.1641, 0.1855, 0.6622], ["O", 0.8015, 0.174, 0.9593], ["O", 0.1419, 0.6243, 0.8873], ["Sc", 0.066, 0.5174, 0.7287], ["O", 0.857, 0.3811, 0.8568], ["Sc", 0.6625, 0.2974, 0.878], ["Sc", 0.5875, 0.5552, 0.8354], ["Sc", 0.0099, 0.7381, 0.671], ["Al", 0.8284, 0.3361, 0.9461], ["Sc", 0.3908, 0.5085, 0.7113], ["O", 0.5081, 0.8849, 0.9053], ["O", 0.2754, 0.0439, 0.7469], ["Sc", 0.0297, 0.1626, 0.819], ["O", 0.3166, 0.6585, 0.6441], ["N", 0.4915, 0.1522, 0.6837], ["Sc", 0.3744, 0.1867, 0.7126], ["O", 0.8792, 0.6953, 0.9181], ["O", 0.6557, 0.3081, 0.6369], ["O", 0.581, 0.9303, 0.8059], ["O", 0.4975, 0.5003, 0.9603], ["O", 0.699, 0.6311, 0.7376], ["Al", 0.3838, 0.7151, 0.6801], ["Sc", 0.5136, 0.295, 0.9392], ["Al", 0.445, 0.4532, 0.8929], ["O", 0.3604, 0.3347, 0.6898], ["O", 0.4547, 0.5962, 0.9124], ["Al", 0.7882, 0.2648, 0.8276]]}, "structure_after_r2scan": {"lattice_angstrom": [[9.567, 5.524, 0.0], [-9.567, 5.524, 0.0], [0.0, 0.0, 46.747]], "sites_fractional": [["Ga", 0.999, 0.4947, 0.5982], ["Ga", 0.1648, 0.8304, 0.6015], ["Ga", 0.0018, 0.003, 0.6004], ["Ga", 0.1687, 0.334, 0.5999], ["Ga", 0.3358, 0.6673, 0.6036], ["Ga", 0.333, 0.1654, 0.5992], ["Ga", 0.504, 0.5021, 0.5999], ["Ga", 0.6736, 0.8331, 0.6014], ["Ga", 0.5004, 0.9975, 0.599], ["Ga", 0.6663, 0.3299, 0.5971], ["Ga", 0.8372, 0.6633, 0.6014], ["Ga", 0.8288, 0.1622, 0.6001], ["N", 0.1692, 0.6658, 0.5876], ["N", 0.3313, 0.9963, 0.5867], ["N", 0.1688, 0.168, 0.586], ["N", 0.3369, 0.5035, 0.5873], ["N", 0.5027, 0.8298, 0.5881], ["N", 0.4999, 0.3329, 0.586], ["N", 0.6725, 0.6667, 0.5867], ["N", 0.8344, 0.9996, 0.5862], ["N", 0.6652, 0.1635, 0.5849], ["N", 0.8336, 0.4982, 0.5857], ["N", 0.0003, 0.8332, 0.5876], ["N", 0.9985, 0.3269, 0.5861], ["Ga", 0.1681, 0.6674, 0.5453], ["Ga", 0.3327, 0.9993, 0.5449], ["Ga", 0.1667, 0.1669, 0.5446], ["Ga", 0.3339, 0.5012, 0.5453], ["Ga", 0.5003, 0.8319, 0.5455], ["Ga", 0.4995, 0.3335, 0.5444], ["Ga", 0.668, 0.6671, 0.5451], ["Ga", 0.8334, 0.9999, 0.5448], ["Ga", 0.6668, 0.166, 0.5439], ["Ga", 0.8335, 0.5006, 0.5442], ["Ga", 0.9999, 0.8334, 0.5454], ["Ga", 0.9996, 0.3316, 0.5446], ["N", 0.0, 0.5, 0.531], ["N", 0.1667, 0.8333, 0.531], ["N", 0.0, 0.0, 0.531], ["N", 0.1667, 0.3333, 0.531], ["N", 0.3333, 0.6667, 0.531], ["N", 0.3333, 0.1667, 0.531], ["N", 0.5, 0.5, 0.531], ["N", 0.6667, 0.8333, 0.531], ["N", 0.5, 0.0, 0.531], ["N", 0.6667, 0.3333, 0.531], ["N", 0.8333, 0.6667, 0.531], ["N", 0.8333, 0.1667, 0.531], ["Ga", 0.0, 0.5, 0.4891], ["Ga", 0.1667, 0.8333, 0.4891], ["Ga", 0.0, 0.0, 0.4891], ["Ga", 0.1667, 0.3333, 0.4891], ["Ga", 0.3333, 0.6667, 0.4891], ["Ga", 0.3333, 0.1667, 0.4891], ["Ga", 0.5, 0.5, 0.4891], ["Ga", 0.6667, 0.8333, 0.4891], ["Ga", 0.5, 0.0, 0.4891], ["Ga", 0.6667, 0.3333, 0.4891], ["Ga", 0.8333, 0.6667, 0.4891], ["Ga", 0.8333, 0.1667, 0.4891], ["N", 0.1667, 0.6667, 0.4754], ["N", 0.3333, 1.0, 0.4754], ["N", 0.1667, 0.1667, 0.4754], ["N", 0.3333, 0.5, 0.4754], ["N", 0.5, 0.8333, 0.4754], ["N", 0.5, 0.3333, 0.4754], ["N", 0.6667, 0.6667, 0.4754], ["N", 0.8333, 1.0, 0.4754], ["N", 0.6667, 0.1667, 0.4754], ["N", 0.8333, 0.5, 0.4754], ["N", 0.0, 0.8333, 0.4754], ["N", 1.0, 0.3333, 0.4754], ["Ga", 0.1667, 0.6667, 0.4335], ["Ga", 0.3333, 1.0, 0.4335], ["Ga", 0.1667, 0.1667, 0.4335], ["Ga", 0.3333, 0.5, 0.4335], ["Ga", 0.5, 0.8333, 0.4335], ["Ga", 0.5, 0.3333, 0.4335], ["Ga", 0.6667, 0.6667, 0.4335], ["Ga", 0.8333, 1.0, 0.4335], ["Ga", 0.6667, 0.1667, 0.4335], ["Ga", 0.8333, 0.5, 0.4335], ["Ga", 0.0, 0.8333, 0.4335], ["Ga", 1.0, 0.3333, 0.4335], ["N", 0.0, 0.5, 0.4198], ["N", 0.1667, 0.8333, 0.4198], ["N", 0.0, 0.0, 0.4198], ["N", 0.1667, 0.3333, 0.4198], ["N", 0.3333, 0.6667, 0.4198], ["N", 0.3333, 0.1667, 0.4198], ["N", 0.5, 0.5, 0.4198], ["N", 0.6667, 0.8333, 0.4198], ["N", 0.5, 0.0, 0.4198], ["N", 0.6667, 0.3333, 0.4198], ["N", 0.8333, 0.6667, 0.4198], ["N", 0.8333, 0.1667, 0.4198], ["Ga", 0.0, 0.5, 0.378], ["Ga", 0.1667, 0.8333, 0.378], ["Ga", 0.0, 0.0, 0.378], ["Ga", 0.1667, 0.3333, 0.378], ["Ga", 0.3333, 0.6667, 0.378], ["Ga", 0.3333, 0.1667, 0.378], ["Ga", 0.5, 0.5, 0.378], ["Ga", 0.6667, 0.8333, 0.378], ["Ga", 0.5, 0.0, 0.378], ["Ga", 0.6667, 0.3333, 0.378], ["Ga", 0.8333, 0.6667, 0.378], ["Ga", 0.8333, 0.1667, 0.378], ["N", 0.1667, 0.6667, 0.3643], ["N", 0.3333, 1.0, 0.3643], ["N", 0.1667, 0.1667, 0.3643], ["N", 0.3333, 0.5, 0.3643], ["N", 0.5, 0.8333, 0.3643], ["N", 0.5, 0.3333, 0.3643], ["N", 0.6667, 0.6667, 0.3643], ["N", 0.8333, 1.0, 0.3643], ["N", 0.6667, 0.1667, 0.3643], ["N", 0.8333, 0.5, 0.3643], ["N", 0.0, 0.8333, 0.3643], ["N", 1.0, 0.3333, 0.3643], ["H", 0.3333, 1.0, 0.3425], ["H", 0.1667, 0.1667, 0.3425], ["H", 0.3333, 0.5, 0.3425], ["H", 0.5, 0.8333, 0.3425], ["H", 0.6667, 0.6667, 0.3425], ["H", 0.6667, 0.1667, 0.3425], ["H", 0.8333, 0.5, 0.3425], ["H", 0.0, 0.8333, 0.3425], ["H", 1.0, 0.3333, 0.3425], ["Ga", 0.0013, 0.5065, 0.997], ["Ga", 0.1568, 0.8297, 0.9989], ["Ga", 0.0022, 0.0118, 0.003], ["Ga", 0.1689, 0.3395, 0.9986], ["Ga", 0.3362, 0.6718, 0.9989], ["Ga", 0.3278, 0.1641, 0.9979], ["Ga", 0.4971, 0.4975, 0.0016], ["Ga", 0.6806, 0.8232, 0.9992], ["Ga", 0.5014, 0.9998, 0.0006], ["Ga", 0.6687, 0.3372, 0.002], ["Ga", 0.8257, 0.6763, 0.0011], ["Ga", 0.8279, 0.1648, 0.9986], ["N", 0.1664, 0.6672, 0.0127], ["N", 0.3297, 0.9973, 0.0128], ["N", 0.1716, 0.1766, 0.0144], ["N", 0.3324, 0.5025, 0.0137], ["N", 0.5097, 0.8343, 0.0119], ["N", 0.4968, 0.3296, 0.0131], ["N", 0.6558, 0.6561, 0.0176], ["N", 0.8297, 0.0019, 0.0138], ["N", 0.6658, 0.1689, 0.0143], ["N", 0.8369, 0.5095, 0.0126], ["N", 0.998, 0.8399, 0.0148], ["N", 0.9983, 0.3358, 0.0111], ["Ga", 0.1665, 0.6666, 0.0548], ["Ga", 0.3324, 0.9997, 0.0548], ["Ga", 0.1685, 0.169, 0.0557], ["Ga", 0.3332, 0.5004, 0.0553], ["Ga", 0.5018, 0.8329, 0.0545], ["Ga", 0.4989, 0.3325, 0.0553], ["Ga", 0.6653, 0.6656, 0.0575], ["Ga", 0.8319, 0.0001, 0.0556], ["Ga", 0.6666, 0.1664, 0.0557], ["Ga", 0.8349, 0.5023, 0.055], ["Ga", 0.0003, 0.8341, 0.0559], ["Ga", 0.0001, 0.3339, 0.0543], ["N", 0.0, 0.5, 0.0692], ["N", 0.1667, 0.8333, 0.0692], ["N", 0.0, 0.0, 0.0692], ["N", 0.1667, 0.3333, 0.0692], ["N", 0.3333, 0.6667, 0.0692], ["N", 0.3333, 0.1667, 0.0692], ["N", 0.5, 0.5, 0.0692], ["N", 0.6667, 0.8333, 0.0692], ["N", 0.5, 0.0, 0.0692], ["N", 0.6667, 0.3333, 0.0692], ["N", 0.8333, 0.6667, 0.0692], ["N", 0.8333, 0.1667, 0.0692], ["Ga", 0.0, 0.5, 0.1111], ["Ga", 0.1667, 0.8333, 0.1111], ["Ga", 0.0, 0.0, 0.1111], ["Ga", 0.1667, 0.3333, 0.1111], ["Ga", 0.3333, 0.6667, 0.1111], ["Ga", 0.3333, 0.1667, 0.1111], ["Ga", 0.5, 0.5, 0.1111], ["Ga", 0.6667, 0.8333, 0.1111], ["Ga", 0.5, 0.0, 0.1111], ["Ga", 0.6667, 0.3333, 0.1111], ["Ga", 0.8333, 0.6667, 0.1111], ["Ga", 0.8333, 0.1667, 0.1111], ["N", 0.1667, 0.6667, 0.1248], ["N", 0.3333, 1.0, 0.1248], ["N", 0.1667, 0.1667, 0.1248], ["N", 0.3333, 0.5, 0.1248], ["N", 0.5, 0.8333, 0.1248], ["N", 0.5, 0.3333, 0.1248], ["N", 0.6667, 0.6667, 0.1248], ["N", 0.8333, 1.0, 0.1248], ["N", 0.6667, 0.1667, 0.1248], ["N", 0.8333, 0.5, 0.1248], ["N", 0.0, 0.8333, 0.1248], ["N", 1.0, 0.3333, 0.1248], ["Ga", 0.1667, 0.6667, 0.1667], ["Ga", 0.3333, 1.0, 0.1667], ["Ga", 0.1667, 0.1667, 0.1667], ["Ga", 0.3333, 0.5, 0.1667], ["Ga", 0.5, 0.8333, 0.1667], ["Ga", 0.5, 0.3333, 0.1667], ["Ga", 0.6667, 0.6667, 0.1667], ["Ga", 0.8333, 1.0, 0.1667], ["Ga", 0.6667, 0.1667, 0.1667], ["Ga", 0.8333, 0.5, 0.1667], ["Ga", 0.0, 0.8333, 0.1667], ["Ga", 1.0, 0.3333, 0.1667], ["N", 0.0, 0.5, 0.1804], ["N", 0.1667, 0.8333, 0.1804], ["N", 0.0, 0.0, 0.1804], ["N", 0.1667, 0.3333, 0.1804], ["N", 0.3333, 0.6667, 0.1804], ["N", 0.3333, 0.1667, 0.1804], ["N", 0.5, 0.5, 0.1804], ["N", 0.6667, 0.8333, 0.1804], ["N", 0.5, 0.0, 0.1804], ["N", 0.6667, 0.3333, 0.1804], ["N", 0.8333, 0.6667, 0.1804], ["N", 0.8333, 0.1667, 0.1804], ["Ga", 0.0, 0.5, 0.2222], ["Ga", 0.1667, 0.8333, 0.2222], ["Ga", 0.0, 0.0, 0.2222], ["Ga", 0.1667, 0.3333, 0.2222], ["Ga", 0.3333, 0.6667, 0.2222], ["Ga", 0.3333, 0.1667, 0.2222], ["Ga", 0.5, 0.5, 0.2222], ["Ga", 0.6667, 0.8333, 0.2222], ["Ga", 0.5, 0.0, 0.2222], ["Ga", 0.6667, 0.3333, 0.2222], ["Ga", 0.8333, 0.6667, 0.2222], ["Ga", 0.8333, 0.1667, 0.2222], ["N", 0.1667, 0.6667, 0.2359], ["N", 0.3333, 1.0, 0.2359], ["N", 0.1667, 0.1667, 0.2359], ["N", 0.3333, 0.5, 0.2359], ["N", 0.5, 0.8333, 0.2359], ["N", 0.5, 0.3333, 0.2359], ["N", 0.6667, 0.6667, 0.2359], ["N", 0.8333, 1.0, 0.2359], ["N", 0.6667, 0.1667, 0.2359], ["N", 0.8333, 0.5, 0.2359], ["N", 0.0, 0.8333, 0.2359], ["N", 1.0, 0.3333, 0.2359], ["H", 0.3333, 1.0, 0.2577], ["H", 0.1667, 0.1667, 0.2577], ["H", 0.3333, 0.5, 0.2577], ["H", 0.5, 0.8333, 0.2577], ["H", 0.6667, 0.6667, 0.2577], ["H", 0.6667, 0.1667, 0.2577], ["H", 0.8333, 0.5, 0.2577], ["H", 0.0, 0.8333, 0.2577], ["H", 1.0, 0.3333, 0.2577], ["O", 0.0268, 0.3375, 0.7485], ["O", 0.5195, 0.4236, 0.795], ["Al", 0.4519, 0.115, 0.7633], ["Sc", 0.7472, 0.8295, 0.7223], ["Sc", 0.3363, 0.4155, 0.7898], ["O", 0.0156, 0.1797, 0.6867], ["Al", 0.6405, 0.1536, 0.6559], ["O", 0.3261, 0.9617, 0.8569], ["N", 0.7552, 0.1299, 0.7522], ["O", 0.5855, 0.4355, 0.9062], ["O", 0.9777, 0.4965, 0.9556], ["N", 0.966, 0.9833, 0.7382], ["Al", 0.8613, 0.3009, 0.7698], ["Sc", 0.9683, 0.873, 0.9467], ["O", 0.6861, 0.4821, 0.6851], ["O", 0.6201, 0.3881, 0.8435], ["Sc", 0.859, 0.8117, 0.887], ["O", 0.9713, 0.9683, 0.8064], ["Sc", 0.8452, 0.0201, 0.6629], ["O", 0.1308, 0.3698, 0.8452], ["Sc", 0.673, 0.6434, 0.9348], ["O", 0.3696, 0.8561, 0.6929], ["O", 0.094, 0.8063, 0.712], ["O", 0.7209, 0.8272, 0.9142], ["Sc", 0.1607, 0.1841, 0.9369], ["O", 0.4934, 0.1399, 0.9136], ["Sc", 0.3362, 0.9893, 0.6628], ["O", 0.7646, 0.2541, 0.6856], ["O", 0.5382, 0.5096, 0.6388], ["O", 0.2051, 0.3646, 0.9581], ["Sc", 0.829, 0.4363, 0.6642], ["O", 0.9978, 0.5537, 0.6884], ["Al", 0.4658, 0.7625, 0.8206], ["Sc", 0.1698, 0.9863, 0.8741], ["N", 0.7774, 0.76, 0.9691], ["O", 0.1814, 0.3519, 0.6392], ["O", 0.4697, 0.6171, 0.8084], ["O", 0.4044, 0.4373, 0.8567], ["Sc", 0.9297, 0.1478, 0.7268], ["O", 0.3347, 0.172, 0.6389], ["O", 0.1936, 0.0472, 0.6889], ["Sc", 0.9526, 0.7765, 0.8162], ["O", 0.8734, 0.4468, 0.7468], ["O", 0.0435, 0.9924, 0.9085], ["O", 0.7504, 0.6687, 0.8069], ["O", 0.7098, 0.8312, 0.64], ["Al", 0.6261, 0.9654, 0.769], ["Sc", 0.7171, 0.4582, 0.7288], ["O", 0.7459, 0.9928, 0.7018], ["N", 0.558, 0.2597, 0.7395], ["O", 0.6834, 0.3492, 0.9619], ["O", 0.7438, 0.3258, 0.7972], ["O", 0.1607, 0.8331, 0.6416], ["O", 0.4594, 0.1459, 0.8001], ["O", 0.4072, 0.5024, 0.7538], ["O", 0.4734, 0.9694, 0.7532], ["O", 0.04, 0.618, 0.8187], ["Al", 0.0408, 0.9334, 0.7092], ["O", 0.1555, 0.1419, 0.853], ["O", 0.2157, 0.8716, 0.9069], ["O", 0.661, 0.6917, 0.8692], ["O", 0.779, 0.1297, 0.6387], ["Sc", 0.6142, 0.6382, 0.7737], ["O", 0.2756, 0.3172, 0.902], ["O", 0.4674, 0.7686, 0.8584], ["O", 0.7678, 0.2772, 0.912], ["Sc", 0.6222, 0.0657, 0.9281], ["Sc", 0.6902, 0.6669, 0.6624], ["Sc", 0.2739, 0.8477, 0.7315], ["Sc", 0.0639, 0.6732, 0.9255], ["O", 0.6361, 0.8188, 0.7574], ["O", 0.3238, 0.7859, 0.8124], ["Sc", 0.5081, 0.336, 0.66], ["Sc", 0.144, 0.4858, 0.6612], ["Sc", 0.6355, 0.1315, 0.7175], ["O", 0.9102, 0.2399, 0.806], ["O", 0.0151, 0.0546, 0.9643], ["N", 0.2516, 0.5564, 0.6999], ["N", 0.3175, 0.161, 0.9564], ["O", 0.9861, 0.4714, 0.6368], ["O", 0.1818, 0.2183, 0.7887], ["O", 0.8833, 0.825, 0.6869], ["O", 0.4904, 0.0007, 0.9612], ["O", 0.5422, 0.693, 0.6907], ["O", 0.0115, 0.0393, 0.6388], ["Sc", 0.3292, 0.8141, 0.882], ["O", 0.3379, 0.6599, 0.9601], ["Al", 0.5662, 0.7674, 0.8908], ["Sc", 0.062, 0.5113, 0.8515], ["O", 0.6397, 0.1489, 0.8472], ["Al", 0.3561, 0.5261, 0.9467], ["Al", 0.2284, 0.3136, 0.8645], ["O", 0.849, 0.6416, 0.6416], ["Sc", 0.4648, 0.0064, 0.8266], ["N", 0.1211, 0.8189, 0.9591], ["Al", 0.5908, 0.3242, 0.8077], ["Sc", 0.315, 0.9786, 0.9424], ["Sc", 0.1011, 0.0149, 0.7723], ["Al", 0.1667, 0.7225, 0.7933], ["O", 0.1128, 0.8469, 0.7876], ["O", 0.9973, 0.829, 0.8578], ["O", 0.1869, 0.6778, 0.7574], ["O", 0.497, 0.0072, 0.6383], ["Sc", 0.1694, 0.1889, 0.6625], ["O", 0.8006, 0.175, 0.9596], ["O", 0.1451, 0.6237, 0.8877], ["Sc", 0.071, 0.5165, 0.7292], ["O", 0.8639, 0.3799, 0.857], ["Sc", 0.6689, 0.2993, 0.8775], ["Sc", 0.5943, 0.557, 0.8355], ["Sc", 0.0139, 0.7344, 0.6711], ["Al", 0.8274, 0.3371, 0.9463], ["Sc", 0.3998, 0.5119, 0.712], ["O", 0.5124, 0.8865, 0.9059], ["O", 0.2824, 0.0429, 0.747], ["Sc", 0.0372, 0.1632, 0.8189], ["O", 0.3224, 0.6611, 0.6442], ["N", 0.4954, 0.1535, 0.6839], ["Sc", 0.3788, 0.1878, 0.7129], ["O", 0.8817, 0.6942, 0.9181], ["O", 0.6595, 0.308, 0.6371], ["O", 0.5879, 0.9315, 0.8063], ["O", 0.4965, 0.4985, 0.9602], ["O", 0.7017, 0.6283, 0.7375], ["Al", 0.392, 0.7169, 0.6803], ["Sc", 0.5118, 0.2958, 0.9389], ["Al", 0.4499, 0.4563, 0.8927], ["O", 0.3667, 0.3371, 0.6903], ["O", 0.4576, 0.5982, 0.9123], ["Al", 0.7947, 0.265, 0.8275]]}, "definitions": "The barrier for holes is the channel's valence edge less the insulator's, and that for electrons is the insulator's conduction edge less the channel's. By our own rule, the glass's valence edge passes over one filled level for every 20 anions, which in oxides usually puts it 0.2 to 0.7 eV under the highest, and with nitrogen can put it further. Its conduction edge passes over up to as many empty levels that are spread over fewer than ten atoms.", "run_times": ["r²SCAN and HSE06 on the channel's crystal (4 atoms): 11 s on 16 vCPUs (Intel Xeon).", "melt, quench and vibrations of the glass with PET-MAD, 6 runs (114 atoms): 1,691 to 1,789 s each on 4 vCPUs (AMD EPYC).", "r²SCAN relaxation of the glass in the DFT code, 6 runs (114 atoms): 129 to 417 s each on 16 vCPUs (AMD EPYC, Intel Xeon).", "levels of the glass in the DFT code, once with HSE06 and twice with dielectric-dependent PBE0, 6 runs (114 atoms): 328 to 854 s each on 16 vCPUs (Intel Xeon).", "melt and quench of the insulator on the channel with PET-MAD, 10 runs (298 atoms): 1,222 to 1,636 s each on 16 vCPUs (AMD EPYC).", "r²SCAN relaxation of the stack in the DFT code, 10 runs (388 atoms): 391 to 785 s each on 16 vCPUs (AMD EPYC, Intel Xeon)."]}